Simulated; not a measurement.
{"formula": "Ba", "space_group": "Im-3m", "property": "relaxed structure and ground state", "method": {"name": "RPBE", "program": "dft", "in_general": "The crystal is relaxed with density functional theory in a plane-wave PAW code, using RPBE, a GGA functional, with spin. DFT starts from a learned potential's guess (PET-MAD or PET-OMat) where that lies near the starting structure, and from the starting structure too where the guess goes far. A few collinear magnetic orders are tried wherever a moment survives, and the relaxation keeps the starting symmetry unless such an order lowers it. All this is at 0 K, for perfectly ordered crystals, without zero-point energy, spin–orbit coupling, a Hubbard U or long-range dispersion forces."}, "values": {"volume_Å3_per_atom": 68.42, "density_g_per_cm3": 3.33, "formation_energy_eV_per_atom": 0.0, "band_gap_eV": 0.0, "magnetic_order": "none"}, "structure": {"cell": {"a": 5.153}, "sites": [["Ba", "2a", 0, 0, 0]], "relaxed_in": "RPBE", "starting_structure": "a measured one from the Crystallography Open Database", "before_relaxation": {"space_group": "Im-3m", "cell": {"a": 5.025}, "sites": [["Ba", "2a", 0, 0, 0]]}}, "measured": ["Measured at 300 K: a = 5.025 Å (Wyckoff, Crystal Structures, volume 1, 1963; COD 9008529). The relaxed volume is 7.8% larger."], "notes_on_the_results": {"notes": ["Relaxed Ba: space group Im-3m, 1 atom in the primitive cell, 68.42 Å³ per atom, 3.33 g/cm³", "Neighbours: Ba has 14 Ba (8 at 4.46 and 6 at 5.15 Å).", "Formation energy: 0.000 eV per atom, from bcc Ba (space group Im-3m).", "Magnetism: no moments survive from a start with parallel spins.", "Band gap (RPBE): none, so it is a metal. The density of states at the Fermi level, averaged over about 0.1 eV, is 1.27 per eV per atom."]}, "run_times": {"this_calculation": ["RPBE single point (1 atom, 6×6×6 k-mesh, spin-polarised): 1 s on 4 vCPUs (AMD EPYC).", "RPBE relaxation, 2 runs (1 atom): 5 s (12×12×12 k-mesh, 5 steps) and 5 s (15×15×15 k-mesh, 4 steps) on 4 vCPUs (AMD EPYC).", "RPBE single point with band energies (1 atom, 9×9×9 k-mesh, bands at 132 k-points): 1 s on 4 vCPUs (AMD EPYC).", "Together these used 48 vCPU-seconds."]}}